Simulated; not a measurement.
{"formula": "C15H15MnN5O4", "space_group": "P-1", "property": "Bader charges", "method": {"name": "r²SCAN+rVV10, with Bader's analysis of the density", "program": "our DFT code", "known_error": "In our tests on over 100 crystals, our DFT code's and VASP's mean charges of an element differed by 0.01 e in the median, and by about 0.3 e at most, in perchlorates, where our DFT code's match a calculation with all the electrons."}, "notes": ["Sites are numbered by element in the order of the structure's list, and are given only where an element's atoms differ by 0.05 e or more.", "A Bader charge is not an oxidation state: in a salt it's usually smaller, and in an alloy it also counts how the atoms share the space.", "Our own script averages the atoms' charges, and gives any maximum of the density on a bond between two like atoms of a non-metal or metalloid to those atoms.", "The remaining notes are on the crystal's structure and ground state.", "Without a U, the gap in r²SCAN+rVV10 of a compound with moments on an open d shell can be several times too narrow.", "r²SCAN+rVV10 can choose the wrong magnetic order, or give one to a crystal that really has none."], "caution": "The crystal's structure or ground state is in some doubt; see the notes after the results.", "structure": {"cell": {"a": 8.27, "b": 9.027, "c": 10.628, "alpha": 95.36, "beta": 92.73, "gamma": 107.25}, "sites": [["Mn", "2i", 0.1692, 0.3942, 0.3167], ["C", "2i", 0.0442, 0.8049, 0.5343], ["C", "2i", 0.0175, 0.7097, 0.9513], ["C", "2i", 0.0483, 0.1374, 0.8741], ["C", "2i", 0.0533, 0.7766, 0.077], ["C", "2i", 0.1541, 0.8617, 0.4287], ["C", "2i", 0.1124, 0.6168, 0.8875], ["C", "2i", 0.1799, 0.1187, 0.9507], ["C", "2i", 0.2063, 0.1874, 0.0758], ["C", "2i", 0.2588, 0.5803, 0.9274], ["C", "2i", 0.2904, 0.4915, 0.8241], ["C", "2i", 0.3383, 0.177, 0.1669], ["C", "2i", 0.4225, 0.6565, 0.3418], ["C", "2i", 0.4442, 0.8605, 0.7267], ["C", "2i", 0.4146, 0.2115, 0.6346], ["C", "2i", 0.4523, 0.0888, 0.162], ["O", "2i", 0.0744, 0.8799, 0.6413], ["O", "2i", 0.0796, 0.3228, 0.4906], ["O", "2i", 0.3527, 0.6104, 0.2321], ["O", "2i", 0.3575, 0.5898, 0.4366], ["N", "2i", 0.0586, 0.5536, 0.7675], ["N", "2i", 0.1099, 0.272, 0.122], ["N", "2i", 0.1687, 0.4786, 0.731], ["N", "2i", 0.3678, 0.272, 0.2763], ["N", "2i", 0.4996, 0.7524, 0.6616], ["H", "2i", 0.0255, 0.0822, 0.7773], ["H", "2i", 0.1365, 0.9711, 0.4041], ["H", "2i", 0.157, 0.7592, 0.1341], ["H", "2i", 0.1259, 0.7762, 0.3452], ["H", "2i", 0.1471, 0.4186, 0.6406], ["H", "2i", 0.2872, 0.8867, 0.4622], ["H", "2i", 0.2582, 0.0495, 0.9147], ["H", "2i", 0.3293, 0.6117, 0.0191], ["H", "2i", 0.3331, 0.889, 0.6923], ["H", "2i", 0.3191, 0.2473, 0.5811], ["H", "2i", 0.3911, 0.4395, 0.8115], ["H", "2i", 0.3664, 0.171, 0.7226], ["H", "2i", 0.4467, 0.685, 0.5758], ["H", "2i", 0.4358, 0.1142, 0.5759], ["H", "2i", 0.4569, -0.001, 0.0893]], "relaxed_in": "r²SCAN+rVV10", "starting_structure": "a measured one from the Crystallography Open Database"}, "values": {"mean_charges_e": {"Mn": 1.54, "C": 0.41, "O": -1.29, "N": -0.93, "H": 0.14}, "charges_of_unlike_sites_e": {"C1": 1.7, "C2": 0.56, "C3": -0.02, "C4": -0.02, "C5": -0.04, "C6": 0.48, "C7": -0.01, "C8": 0.57, "C9": -0.02, "C10": 0.42, "C11": 0.49, "C12": 1.68, "C13": 0.41, "C14": -0.05, "C15": -0.03, "N1": -0.78, "N2": -1.35, "N3": -0.87, "N4": -0.78, "N5": -0.87, "H1": 0.11, "H2": 0.07, "H3": 0.09, "H4": 0.03, "H5": 0.55, "H6": 0.02, "H7": 0.06, "H8": 0.14, "H9": 0.17, "H10": 0.07, "H11": 0.14, "H12": 0.04, "H13": 0.56, "H14": 0.03, "H15": 0.07}, "mean_basin_volumes_Å3": {"Mn": 11.0, "C": 9.5, "O": 17.1, "N": 12.8, "H": 5.7}}, "ground_state": {"method": "r²SCAN+rVV10", "program": "our DFT code", "energy_above_hull_meV_per_atom": 192, "magnetic_order": "antiferromagnetic", "kind_of_order_is_decided_in_this_method": false}, "notes_on_the_results": {"notes": ["The remaining notes are on the crystal's structure and ground state.", "The crystal's relaxation moved far from the starting structure.", "Its volume ends 7% smaller than in the measured structure from which it began. The calculation leaves out thermal and zero-point expansion.", "The magnetic order is undecided, since the lowest states are too close to rank with confidence.", "The gap depends on the order: in r²SCAN+rVV10 and on the same k-points, another state, with a net moment of 5.0 μB per formula unit, has a gap that is 0.08 eV narrower."]}, "run_times": {"this_property": ["Our DFT code, r²SCAN+rVV10 single point with Bader charges (80 atoms, 60 k-points, spin-polarised): 2.9 min on 16 vCPUs (AMD EPYC)."]}}